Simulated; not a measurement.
{"formula": "Cs3KAu2As2", "space_group": "Pm", "property": "band gap", "method": {"name": "HSE06, without phonons or spin–orbit coupling, but for the values that name the coupling", "program": "dft", "known_error": "In our tests on 150 semiconductors to which it gave 1 to 4 eV, HSE06 missed the measured gap by 0.3 eV on average, and was up to about 1 eV too narrow in ionic ones."}, "notes": ["The change that spin–orbit coupling makes to the gap is from HSE06 made self-consistent with it.", "In our tests on 16 gaps under 4 eV, HSE06 with the coupling was 0.2 eV narrower than measured on average, and it can be 1 eV narrower in an ionic crystal.", "Coordinates of k are in the reciprocal axes of the conventional cell."], "values": {"band_gap_eV": 1.38, "gap_type": "indirect", "valence_top_at": "Γ", "conduction_bottom_at": "zone-boundary point k = (0, 0, 0.5)", "least_direct_gap_eV": 1.45, "least_direct_gap_at": "Γ", "band_gap_with_spin_orbit_eV": 1.32, "least_direct_gap_with_spin_orbit_eV": 1.4}, "structure": {"cell": {"a": 6.416, "b": 6.513, "c": 6.89, "beta": 108.83}, "sites": [["Cs", "1a", 0, 0, 0], ["Cs", "1a", 0.3582, 0, 0.6701], ["Cs", "1b", 0.082, 0.5, 0.3337], ["K", "1b", 0.732, 0.5, 0.6516], ["Au", "2c", 0.5403, 0.2486, 0.1758], ["As", "1a", 0.7748, 0, 0.4285], ["As", "1b", 0.3318, 0.5, 0.9102]], "relaxed_in": "r²SCAN+rVV10", "starting_structure": "a calculated one from the Open Quantum Materials Database"}, "ground_state": {"method": "r²SCAN+rVV10", "program": "dft", "energy_above_hull_meV_per_atom": 14, "band_gap_eV": 1.01, "band_gap_with_spin_orbit_eV": 0.95, "magnetic_order": "none"}, "run_times": {"this_property": ["HSE06 single point with band energies, 2 runs (8 atoms): 17 s (20 k-points, bands at 1 k-point) and 33 s (60 k-points, bands at 5 k-points) on 16 vCPUs (Intel Xeon).", "HSE06+SOC single point with band energies (8 atoms, 20 k-points, bands at 1 k-point): 1.9 min on 16 vCPUs (Intel Xeon).", "Together these used 43 vCPU-minutes."]}}